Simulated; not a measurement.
{"formula": "MnSbSe4", "space_group": "P2/m", "property": "phonon spectrum", "method": {"name": "harmonic phonons by finite displacements in r²SCAN+rVV10", "program": "The DFT code for the forces and phonopy 4.13 for the interpolation, with our own scripts for the force constants and sums", "known_error": "In our tests on crystals that r²SCAN makes magnetic metals, the highest optical frequency at Γ, without any longitudinal shift, was typically 4% from the measured one and at worst 19% (12 crystals), but it gave a stable ferromagnet (hcp Co) a large imaginary mode in two programs."}, "notes": ["The force constants are from frozen waves at 8 distinct wavevectors, on a superlattice that is at least 7 Å across. The softest waves were calculated again with more k-points.", "The electrons are smeared by 0.15 eV, which weakens any anomaly that comes from the Fermi surface.", "The sums over the modes are given whether or not the crystal survives to each temperature, and leave out anharmonicity, thermal expansion, the electrons' part and the spins' part.", "The k-points can move a metal's low modes far: in our tests a denser mesh raised one by half in one metal, and made a large imaginary one real in another.", "An instability that the Fermi surface causes between the calculated wavevectors could be missed, as could a weak one to a uniform strain.", "The Debye temperature is that of a Debye spectrum with the same mean frequency, and can lie far from the usual one, which rests on the sound waves.", "The dispersion's lines are in the reciprocal axes of the conventional cell, and run from Γ up to the wave that doubles the primitive cell. A point with * is interpolated, which is least sure for the lowest branches, and can make a real mode imaginary. On a superlattice under 10 Å across, a low mode with * can be off by half or more, as one was in our test of HfVGe.", "Wavevectors q are in the reciprocal axes of the conventional cell.", "The values leave out spin–orbit coupling.", "The remaining notes are on the crystal's structure and ground state.", "Without a U, r²SCAN+rVV10 can turn an insulating sulfide or selenide with moments into a metal, as r²SCAN did GaV₄S₈ in our tests, though most such metals had no gap in HSE06 either.", "r²SCAN+rVV10 can give a metal moments that are too large, or that the real one lacks, and can choose the wrong order."], "caution": "Some of these results are doubtful; see the notes after them.", "values": {"has_imaginary_modes": false, "highest_frequency_cm-1": 271, "optical_frequencies_at_gamma_cm-1": [79, 82, 112, 124, 128, 140, 142, 149, 163, 172, 177, 191, 208, 258, 271], "frequencies_at_zone_boundary_cm-1": {"q = (1/2, 0, 0)": [22, 28, 41, 74, 81, 114, 127, 130, 144, 146, 146, 157, 173, 175, 195, 208, 259, 270], "q = (1/2, 0, 1/2)": [32, 47, 56, 67, 90, 92, 119, 129, 139, 144, 145, 156, 179, 186, 206, 219, 231, 257], "q = (0, 0, 1/2)": [41, 52, 56, 65, 94, 98, 115, 132, 134, 144, 147, 156, 175, 186, 206, 218, 232, 256], "q = (0, 1/2, 0)": [52, 81, 89, 108, 117, 118, 121, 127, 129, 143, 153, 161, 168, 183, 198, 214, 237, 243], "q = (1/2, 1/2, 1/2)": [56, 73, 86, 87, 119, 120, 121, 133, 134, 150, 161, 162, 166, 170, 179, 216, 251, 258], "q = (1/2, 1/2, 0)": [56, 88, 95, 106, 110, 117, 120, 127, 127, 143, 151, 167, 167, 186, 197, 214, 235, 245], "q = (0, 1/2, 1/2)": [62, 76, 90, 96, 121, 127, 128, 130, 133, 149, 154, 160, 160, 170, 181, 215, 252, 257]}, "dispersion_cm-1": {"(ζ, 0, 0)": {"ζ = 0": [0, 0, 0, 79, 82, 112, 124, 128, 140, 142, 149, 163, 172, 177, 191, 208, 258, 271], "ζ = 1/8*": [8, 10, 16, 79, 82, 112, 124, 129, 141, 142, 149, 162, 173, 176, 192, 208, 258, 270], "ζ = 1/4*": [16, 19, 29, 77, 82, 113, 124, 130, 143, 143, 148, 160, 174, 175, 194, 208, 259, 270], "ζ = 3/8*": [20, 25, 38, 75, 81, 114, 126, 130, 143, 145, 147, 158, 174, 175, 195, 208, 259, 270], "ζ = 1/2": [22, 28, 41, 74, 81, 114, 127, 130, 144, 146, 146, 157, 173, 175, 195, 208, 259, 270]}, "(0, ζ, 0)": {"ζ = 0": [0, 0, 0, 79, 82, 112, 124, 128, 140, 142, 149, 163, 172, 177, 191, 208, 258, 271], "ζ = 1/8*": [19, 28, 45, 77, 91, 118, 124, 128, 137, 142, 152, 163, 172, 176, 190, 213, 253, 266], "ζ = 1/4*": [38, 55, 74, 80, 106, 118, 124, 132, 133, 143, 150, 163, 172, 183, 187, 223, 240, 254], "ζ = 3/8*": [49, 76, 79, 103, 115, 116, 118, 130, 134, 145, 147, 166, 169, 183, 193, 223, 233, 246], "ζ = 1/2": [52, 81, 89, 108, 117, 118, 121, 127, 129, 143, 153, 161, 168, 183, 198, 214, 237, 243]}, "(0, 0, ζ)": {"ζ = 0": [0, 0, 0, 79, 82, 112, 124, 128, 140, 142, 149, 163, 172, 177, 191, 208, 258, 271], "ζ = 1/8*": [8, 17, 28, 77, 81, 112, 123, 128, 139, 143, 149, 164, 171, 175, 196, 207, 256, 268], "ζ = 1/4*": [18, 33, 54, 71, 77, 114, 120, 129, 137, 143, 148, 164, 168, 179, 204, 207, 249, 263], "ζ = 3/8*": [31, 47, 61, 71, 77, 111, 115, 130, 135, 144, 148, 159, 173, 184, 206, 212, 239, 258], "ζ = 1/2": [41, 52, 56, 65, 94, 98, 115, 132, 134, 144, 147, 156, 175, 186, 206, 218, 232, 256]}}, "density_of_states": {"bin_width_cm-1": 20, "percent_of_modes": [0, 3, 6, 8, 7, 9, 17, 12, 14, 6, 5, 5, 7, 1]}, "mean_frequency_cm-1": 143, "mean_frequency_by_element_cm-1": {"Mn": 204, "Sb": 127, "Se": 132}, "debye_temperature_of_the_mean_frequency_K": 275, "widest_gap_cm-1": 0, "zero_point_energy_meV_per_atom": 26.6, "vibrational_free_energy_meV_per_atom": {"50 K": 26, "100 K": 21, "200 K": -1, "298 K": -35, "600 K": -181, "1000 K": -435}, "vibrational_entropy_J_per_K_mol_atoms": {"50 K": 4.7, "100 K": 13.9, "200 K": 28.1, "298 K": 37.4, "600 K": 54.4, "1000 K": 67.0}, "isochoric_heat_capacity_J_per_K_mol_atoms": {"50 K": 8.8, "100 K": 17.5, "200 K": 22.6, "298 K": 23.8, "600 K": 24.7, "1000 K": 24.8}, "isochoric_specific_heat_at_298_K_J_per_g_K": 0.29, "mean_on_site_force_constant_N_per_m": {"Mn": 148, "Sb": 141, "Se": 91}, "rms_displacement_along_one_axis_at_298_K_Å": {"Mn": 0.1, "Sb": 0.106, "Se": 0.108}, "rms_displacement_along_one_axis_at_0_K_Å": {"Mn": 0.044, "Sb": 0.039, "Se": 0.044}, "rms_displacement_by_axis_at_298_K_Å": {"Mn": {"a": 0.12, "b": 0.09, "c": 0.086}, "Sb": {"a": 0.134, "b": 0.088, "c": 0.091}, "Se": {"a": 0.116, "b": 0.103, "c": 0.106}}}, "structure": {"cell": {"a": 5.903, "b": 3.71, "c": 6.495, "beta": 91.31}, "sites": [["Mn", "1a", 0, 0, 0], ["Sb", "1f", 0, 0.5, 0.5], ["Se", "2m", 0.262, 0, 0.3093], ["Se", "2n", 0.2426, 0.5, 0.8593]], "relaxed_in": "r²SCAN+rVV10", "starting_structure": "a calculated one from the Alexandria database"}, "ground_state": {"method": "r²SCAN+rVV10", "program": "dft", "energy_above_hull_meV_per_atom": 37, "magnetic_order": "ferromagnetic"}, "notes_on_the_results": {"notes": ["The zone's boundary is listed only where a wave doubles the cell. The softest mode there has 60% of its kinetic energy on Se, 29% on Sb and 11% on Mn, and moves the atoms mostly along b. Sb moves furthest.", "The spectrum has no gap wider than 6 cm⁻¹.", "The displacements are rough, since they rest on long waves that slide layers, chains or molecules past one another.", "The forces are those of its calculated ferromagnetic order at 0 K."]}, "run_times": {"this_property": ["r²SCAN+rVV10 single point, 68 runs (spin-polarised): from 36 s (6 atoms, 720 k-points) to 4.8 min (12 atoms, 864 k-points) on 16 vCPUs, summing to 2.4 h.", "phonopy, phonon spectrum and thermal properties from given force constants (6 atoms): 2 s on 4 vCPUs (AMD EPYC).", "phonopy, phonon density of states from given force constants (6 atoms): 2 s on 4 vCPUs (AMD EPYC).", "phonopy, phonon dispersion from given force constants (6 atoms): 2 s on 4 vCPUs (AMD EPYC).", "Together these used 38 vCPU-hours."]}}